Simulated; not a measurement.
{"formula": "La2CrVS6", "space_group": "P2_1/c", "property": "orbital make-up of the electronic states", "method": {"name": "r²SCAN, with Löwdin's projections of the states", "program": "our DFT code", "known_error": "In our tests on 61 crystals, our DFT code and VASP agreed within 0.05 eV on a centre and 1 point on a share nine times in ten, but another choice of orbitals often changes a share by 10 to 60% of itself, and typically moves a centre by 0.1 eV, or by 0.3 for an early metal's d and 0.7 for a metal's p."}, "notes": ["Our DFT code projects the states on free atoms' orbitals, made orthogonal by Löwdin's method, and our own script averages over energy, so counts and shares are approximate.", "A shell's centre is the mean energy of the middle 80% of its filled states, over all its element's atoms, and its marks are the means around their 10% and 90% points. Its count includes its share of the bonds, so a formally empty shell has one too.", "The shares of the highest filled and the lowest empty state are means over any states that are degenerate with them. Those within 0.3 eV can differ, since a flatter band nearby can outweigh that state.", "The rest of the states lies in shells that aren't named, such as most elements' outer s, or in no orbital, as between the atoms. Most metals' empty p shells aren't projected on, so their neighbours' counts and shares take in part of that weight.", "The d shell of La is wide enough to take in part of the neighbours' states, so its weight in the filled states can be too high.", "The f shell of La is empty in the free atom, so its count is mixed in from other states, and its weight in the filled states depends much on the projection.", "The remaining notes are on the crystal's structure and ground state.", "r²SCAN can choose the wrong magnetic order, or give one to a crystal that really has none."], "caution": "The crystal's structure or ground state is in some doubt; see the notes after the results.", "structure": {"cell": {"a": 6.391, "b": 6.988, "c": 11.242, "beta": 124.45}, "sites": [["La", "4e", 0.215, 0.0914, 0.7491], ["Cr", "2a", 0, 0, 0], ["V", "2d", 0.5, 0, 0.5], ["S", "4e", 0.1366, 0.1954, 0.4518], ["S", "4e", 0.2687, 0.6909, 0.4545], ["S", "4e", 0.3478, 0.0171, 0.2497]], "relaxed_in": "r²SCAN", "starting_structure": "a calculated one from the Alexandria database"}, "values": {"filled_shells": {"La 5d": {"electrons_per_atom": 1.8, "centre_eV": null, "lower_mark_eV": null, "upper_mark_eV": -1.5}, "La 4f": {"electrons_per_atom": 0.2, "centre_eV": -1.96, "lower_mark_eV": -3.8, "upper_mark_eV": -0.8}, "Cr 3d": {"electrons_per_atom": 4.7, "centre_eV": -2.54, "lower_mark_eV": -5.1, "upper_mark_eV": -0.9}, "V 3d": {"electrons_per_atom": 3.6, "centre_eV": -2.03, "lower_mark_eV": -5.1, "upper_mark_eV": -0.2}, "S 3p": {"electrons_per_atom": 4.7, "centre_eV": -2.84, "lower_mark_eV": -4.7, "upper_mark_eV": -1.1}}, "shares_within_0.3_eV_of_the_valence_band_top_percent": {"V 3d": 56, "S 3p": 34, "Cr 3d": 3, "La 5d": 3, "La 4f": 1, "the rest": 2}, "shares_within_0.3_eV_of_the_conduction_band_bottom_percent": {"V 3d": 70, "S 3p": 18, "La 5d": 4, "Cr 3d": 3, "La 4f": 2, "the rest": 3}, "shares_of_the_highest_filled_state_percent": {"V 3d": 61, "S 3p": 32, "La 5d": 4, "La 4f": 1, "the rest": 1}, "shares_of_the_lowest_empty_state_percent": {"V 3d": 75, "S 3p": 13, "La 5d": 6, "La 4f": 2, "the rest": 4}, "other_spins_edge_below_the_valence_band_top_eV": 0.44, "other_spins_edge_above_the_conduction_band_bottom_eV": 0.64, "top_and_bottom_have_opposite_spins": false}, "ground_state": {"method": "r²SCAN", "program": "our DFT code", "energy_above_hull_meV_per_atom": 19, "magnetic_order": "ferromagnetic"}, "notes_on_the_results": {"notes": ["Part of La 5d lies far down, among the s bands, which pull its lower mark down to −12.5 eV, and can pull its centre too, which comes out at −4.30 eV, so neither is given as a value.", "Energies are from the valence-band top, and states are counted down to −12 eV, or −17 for La 5d, Cr 3d, V 3d and S 3p. A shell may have gaps between its marks, so its centre is a mean and needn't be a level. Weight in a distant band can pull a mark far out, and the centre too.", "The remaining notes are on the crystal's structure and ground state.", "Without a U, the gap in r²SCAN of a compound with moments on an open d shell can be several times too narrow."]}, "run_times": {"this_property": ["Our DFT code, r²SCAN single point with density of states (20 atoms, 100 k-points, 432-point k-mesh for the density of states, spin-polarised): 1.9 min on 16 vCPUs (AMD EPYC)."]}}